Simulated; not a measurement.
{"formula": "Ba7Ti2Ta4O21", "space_group": "R-3m", "property": "large polarons", "method": {"name": "r²SCAN, by Fröhlich's model and Feynman's solution of it, from the band masses, the Born charges and the vibrations at Γ", "program": "dft", "known_error": "In our tests on six simple semiconductors and halides, the electrons' coupling lay within 20% of the value that follows from measurements in five (listed by Devreese, arXiv:cond-mat/0004497) and was half of it in CuCl (whose measured phonon we took from memory), and holes, edges of d or f bands and compounds of Pb, Bi or Po weren't tested."}, "notes": ["Spin–orbit coupling is left out. Where an edge is made of the levels of Ta, other than s levels, it can change that carrier's mass severalfold, and the other values change with the mass.", "Masses are in electron masses, at the polar phonons' energy from each band edge, and α is the Fröhlich coupling. The model leaves out short-range forces, which can trap a carrier whatever its α.", "Here k is in the reciprocal vectors of the cell that is given.", "The remaining notes are on the crystal's structure and ground state.", "In a wide-gap oxide of Ti, V, Nb, Ta, Mo or W, the gap in r²SCAN is typically 0 to 15% below the measured edge of absorption, by our tests."], "structure": {"cell": {"a": 5.767, "c": 49.67}, "sites": [["Ba", "3a", 0, 0, 0], ["Ba", "6c", 0, 0, 0.1503], ["Ba", "6c", 0, 0, 0.2357], ["Ba", "6c", 0, 0, 0.3818], ["Ti", "6c", 0, 0, 0.0747], ["Ta", "6c", 0, 0, 0.3081], ["Ta", "6c", 0, 0, 0.4553], ["O", "9e", 0.5, 0, 0], ["O", "18h", 0.1634, 0.8366, 0.0924], ["O", "18h", 0.1637, 0.8363, 0.4726], ["O", "18h", 0.1643, 0.8357, 0.7127]], "relaxed_in": "r²SCAN", "starting_structure": "a guess, made by putting other elements into another crystal's structure, and relaxing or resizing it with learned potentials"}, "values": {"electron_frohlich_coupling": 5.81, "electron_polaron_binding_meV": null, "electron_polaron_mass_m_e": null, "hole_frohlich_coupling": 4.75, "hole_polaron_binding_meV": 311, "hole_polaron_mass_m_e": null, "mean_longitudinal_polar_phonon_meV": 62}, "ground_state": {"method": "r²SCAN", "program": "dft", "energy_above_hull_meV_per_atom": 2, "magnetic_order": "none"}, "notes_on_the_results": {"notes": ["ε∞ is 4.57 and ε₀ is 37.5, and 1/ε∞ − 1/ε₀, as a mean over directions, is 0.191. The longitudinal polar modes that screen most lie between 33 and 95 meV.", "Electrons, at Γ: the conductivity mass is 2.7, and α uses ⟨√m⟩² = 3.8. Summed over the polar modes, α is 5.81, and with a mean phonon of 61 meV the length √(ħ/2mω) is 4.0 Å. The polaron is bound by 396 meV, and its mass is 17. By direction and band, the masses run from about 1.1 to 8.6 or more, so one mass stands for them only roughly. The polaron's binding and mass count as no value, since so strongly coupled a carrier may well trap itself and hop, which a large polaron's model doesn't describe. At the zone-boundary point k = (0, 0, 1.5) the conduction bands are within 0.02 eV of this edge, which a parabola with that conductivity mass wouldn't be, so the electrons' values are rough.", "Holes, at the zone-boundary point k = (0, 0, 1.5): the conductivity mass is 2.7, and α uses ⟨√m⟩² = 2.5. Summed over the polar modes, α is 4.75, and with a mean phonon of 61 meV the length √(ħ/2mω) is 4.9 Å. The polaron is bound by 311 meV, and its mass is 13. With the band's anisotropy, the coupling adds to the polaron's mass, to first order, as α = 5.86 would in a round band. By direction and band, the masses run from about 1.2 to 11 or more, so one mass stands for them only roughly. The polaron's mass counts as no value, since at so strong a coupling it rises steeply with any error in α, and the carrier may trap itself.", "Each band within 0.12 eV of an edge is calculated out to 0.4 Å⁻¹ from it, and interpolated smoothly between the calculated directions. The conductivity mass is from the carriers' mean squared speed in those bands, by Boltzmann's weights. Their kT is set to two fifths of the phonons' energy, so that a parabolic band's current would be carried at that energy.", "For the coupling and the range of masses, a band is taken as a parabola in each direction, which understates α and the polaron's mass where it flattens further out. Where it doesn't reach the phonons' energy, the parabola is fitted where it comes nearest to that, and is rough. In the coupling, a split-off band counts by its Boltzmann factor at 300 K, or is left out if it's over 0.04 eV away and flat in some direction. A polaron's mass is the conductivity mass times the factor that Feynman's whole solution gives for the ellipsoid that best fits its band."]}, "run_times": {"this_property": ["r²SCAN DFPT Γ-point phonons, permittivity and Born charges with their ground state (34 atoms, 25 k-points, further k-points of its own for the field's response): 75 s on 16 vCPUs (AMD EPYC).", "r²SCAN single point with band energies, 2 runs (34 atoms, 25 k-points, bands at 56 k-points): 16 to 24 s each on 16 vCPUs.", "Together these used 31 vCPU-minutes."]}}